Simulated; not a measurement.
{"formula": "BaMg2AuGe", "space_group": "I4mm", "property": "Mössbauer parameters", "of": {"nucleus": "197Au"}, "method": {"name": "r²SCAN", "program": "dft", "known_error": "Those of linear gold(I) were 11 to 38% too small, and those of square-planar gold(III) up to 1.9 mm/s off, most of all where the measured one is near zero."}, "notes": ["Spin–orbit coupling is left out, which can move the gradients at and beside Au. In our tests it moved some heavy elements' by next to nothing, and Bi's in Bi₂Se₃ by over half.", "The line was fitted to shifts from −1.47 to +2.45 mm/s, so one outside that range may be further off."], "structure": {"cell": {"a": 4.586, "c": 11.837}, "sites": [["Ba", "2a", 0, 0, 0], ["Mg", "4b", 0, 0.5, 0.242], ["Au", "2a", 0, 0, 0.3785], ["Ge", "2a", 0, 0, 0.6088]], "relaxed_in": "r²SCAN", "starting_structure": "a calculated one from the Open Quantum Materials Database"}, "values": {"sites": {"Au": {"isomer_shift_mm_per_s": null, "quadrupole_splitting_mm_per_s": -2.01, "Vzz_1e21_V_per_m2": -18.9, "asymmetry": 0, "Vzz_axis": "along c (towards a neighbouring Ge)"}}}, "ground_state": {"method": "r²SCAN", "program": "dft", "energy_above_hull_meV_per_atom": 14, "magnetic_order": "none"}, "notes_on_the_results": {"notes": ["The parameters are for atoms at rest. Velocities are for the γ ray of 77.3 keV. The splitting has the sign of eQVzz, for the ground level's tabulated quadrupole moment Q of +547 mb (Stone, IAEA, INDC(NDS)-0833, 2021).", "At Au the isomer shift comes out as +5.40 mm/s.", "By Löwdin's projections in the DFT code, Au's d orbitals hold 9.76 electrons, and dxy + dx²−y² − (dxz + dyz)/2 − dz² is +0.03, with z along the axis of Vzz. These counts move charge from anions to cations, so they compare only between sites with like neighbours, and to about 0.03 electron. A positive imbalance makes Vzz more positive, but uneven p orbitals, which aren't counted, often outweigh it.", "The isomer shift is against a source in Pt, from the density at the nucleus by a straight line that is fitted to the measured shifts of 12 sites. It misses those by nearly a fifth of their range, so the shift isn't given as a value."]}, "run_times": {"this_property": ["r²SCAN single point with electric field gradients (5 atoms, 3,200 k-points): 40 s on 4 vCPUs (Intel Xeon).", "r²SCAN single point with electric field gradients on a coarser k-mesh as a check (5 atoms, 1,600 k-points): 37 s on 4 vCPUs (Intel Xeon).", "r²SCAN single point (5 atoms, 864 k-points): 23 s on 4 vCPUs (AMD EPYC).", "Together these used 6.7 vCPU-minutes."]}}